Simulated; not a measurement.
{"formula": "K2Be(SO4)2·2H2O", "space_group": "P2_1/c", "property": "a calculation that gave no result", "of": {"calculation": "Bader's analysis"}, "method": {"name": "Bader's analysis, for the crystal as relaxed in r²SCAN", "program": "dft"}, "notes": ["The remaining notes are on the crystal's structure and ground state.", "The gap in r²SCAN is typically 20 to 30% too narrow, by our tests."], "structure": {"cell": {"a": 11.109, "b": 11.551, "c": 7.281, "beta": 95.92}, "sites": [["K", "4e", 0.0917, 0.2413, 0.4771], ["K", "4e", 0.3891, 0.0982, 0.8227], ["Be", "4e", 0.233, 0.583, 0.9097], ["H", "4e", 0.0892, 0.5171, 0.6968], ["H", "4e", 0.1883, 0.5854, 0.5951], ["H", "4e", 0.2948, 0.7293, 0.3868], ["H", "4e", 0.4074, 0.6869, 0.9631], ["S", "4e", 0.1259, 0.5531, 0.2473], ["S", "4e", 0.3663, 0.1134, 0.3299], ["O", "4e", 0.01, 0.5948, 0.3059], ["O", "4e", 0.1294, 0.0732, 0.7414], ["O", "4e", 0.1353, 0.6039, 0.059], ["O", "4e", 0.1497, 0.5801, 0.711], ["O", "4e", 0.229, 0.5966, 0.3752], ["O", "4e", 0.269, 0.1867, 0.2406], ["O", "4e", 0.3101, 0.0312, 0.4611], ["O", "4e", 0.3251, 0.6906, 0.8963], ["O", "4e", 0.4254, 0.0458, 0.1954], ["O", "4e", 0.4521, 0.1852, 0.4491]], "relaxed_in": "r²SCAN", "starting_structure": "a calculated one from the Materials Project"}, "ground_state": {"method": "r²SCAN", "program": "dft", "energy_above_hull_meV_per_atom": 0, "magnetic_order": "none"}, "notes_on_the_results": {"notes": ["The DFT code has no result, since this run didn't finish."]}, "run_times": {"this_calculation": ["r²SCAN single point with Bader charges, stopped by an error, 3 runs (76 atoms, 40 k-points): 3.3 to 5.8 min each on 16 vCPUs (AMD EPYC), summing to 13 min."]}}